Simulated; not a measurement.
{"formula": "Sc2ZrGa2", "space_group": "P4/mbm", "property": "relaxed structure and formation energy", "method": {"name": "r²SCAN", "program": "dft", "known_error": "On alloys and other crystals with few anions or none in our tests, it missed measured formation enthalpies by 0.05 eV per atom and volumes by 1.5% on average. Its competing phases and elements may have used any of our builds. Put on one zero, their energies agreed within 0.13 meV per atom in nine of ten, but about one magnetic run in fifty ended in another state."}, "notes": ["A learned potential took the relaxation's first steps, and DFT finished it. No distortion of lower symmetry was looked for, except any that an order of spins or orbitals brings, so the crystal may be unstable against one.", "The hull is built from a list of measured and predicted phases of these elements, in the same method. Most of those were relaxed by a learned potential and then loosely by DFT, which in a few left the potential's cell as it was.", "In our tests the cohesive energies of 22 transition metals missed by 0.4 eV per atom on average, and a compound carries its elements' errors in proportion.", "The states at the Fermi level are averaged over about 0.1 eV.", "The formation energy is relative to hcp Sc (ferromagnetic in r²SCAN, unlike the real metal; the moments lower that metal by about 40 meV per Sc atom), ω-Zr (lower in r²SCAN than its usual form) and α-Ga.", "Our list of phases has no other structure of this formula, so none was compared.", "r²SCAN can give a metal moments that are too large, or that the real one lacks, and can choose the wrong order."], "values": {"formation_energy_eV_per_atom": -0.541, "energy_above_hull_meV_per_atom": 94, "cohesive_energy_eV_per_atom": 4.43, "band_gap_eV": 0.0, "states_at_fermi_level_per_eV_per_atom": 0.82, "unenhanced_sommerfeld_coefficient_mJ_per_K2_per_mol_of_atoms": 1.93, "density_g_per_cm3": 5.27, "volume_Å3_per_atom": 20.22, "magnetic_order": "ferromagnetic", "kind_of_order_is_decided_in_this_method": true, "net_moment_μB_per_formula_unit": 1.96, "dimensions_of_bonding": 3, "is_polar": false, "nearest_neighbours_Å": {"Ga–Ga": 2.65, "Sc–Ga": 2.78, "Zr–Ga": 2.99}, "neighbours": {"Sc": "6 Ga (2 at 2.78 and 4 at 2.90 Å), 4 Zr at 3.30 Å and 2 Sc at 3.54 Å", "Zr": "4 Ga at 2.99 Å, 8 Sc at 3.30 Å and 2 Zr at 3.54 Å", "Ga": "1 Ga at 2.65 Å, 6 Sc (2 at 2.78 and 4 at 2.90 Å) and 2 Zr at 2.99 Å"}, "lowest_mixture_of_other_formulas": [{"formula": "Sc3Ga2", "space_group": "I4/mcm", "share_of_atoms": 0.667, "formation_energy_eV_per_atom": -0.643, "structure_is_from": "the Materials Project"}, {"formula": "Zr3Ga2", "space_group": "P4/mbm", "share_of_atoms": 0.333, "formation_energy_eV_per_atom": -0.619, "structure_is_from": "the Materials Project"}], "energy_above_that_mixture_meV_per_atom": 94}, "structure": {"cell": {"a": 7.562, "c": 3.536}, "sites": [["Sc", "4g", 0.1759, 0.6759, 0], ["Zr", "2b", 0, 0, 0.5], ["Ga", "4h", 0.3762, 0.8762, 0.5]], "relaxed_in": "r²SCAN", "before_relaxation": {"source": "a calculated one from the Alexandria database", "space_group": "P4/mbm", "cell": {"a": 7.701, "c": 3.403}, "sites": [["Sc", "4g", 0.1758, 0.6758, 0], ["Zr", "2b", 0, 0, 0.5], ["Ga", "4h", 0.376, 0.876, 0.5]]}}, "run_times": {"relaxation_and_ground_state": ["The learned potential PET-MAD, first guess at the structure, which DFT may not use (10 atoms): 9 s on 4 vCPUs (Intel Xeon).", "r²SCAN single point, 7 runs (10 atoms): from 13 s (160 k-points, light settings) to 62 s (300 k-points, spin-polarised, light settings) on 4 vCPUs, summing to 3.6 min.", "r²SCAN single point, 10 runs (spin-polarised): from 11 s (10 atoms, 448 k-points) to 77 s (40 atoms, 128 k-points) on 16 vCPUs, summing to 5.3 min.", "r²SCAN relaxation, 6 runs (spin-polarised): from 12 s (10 atoms, 192 k-points, 6 steps) to 74 s (40 atoms, 75 k-points, 6 steps) on 16 vCPUs (AMD EPYC), summing to 3.5 min.", "r²SCAN single point with band energies (10 atoms, 512 k-points, bands at 125 k-points, spin-polarised): 16 s on 16 vCPUs (AMD EPYC).", "Together these used 2.7 vCPU-hours."]}}